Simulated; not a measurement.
{"formula": "Pb3Br5Cl", "space_group": "C2/m", "property": "Bader charges", "method": {"name": "r²SCAN+rVV10, with Bader's analysis of the density", "program": "our DFT code", "known_error": "In our tests on over 100 crystals, our DFT code's and VASP's mean charges of an element differed by 0.01 e in the median, and by about 0.3 e at most, in perchlorates, where our DFT code's match a calculation with all the electrons."}, "notes": ["A Bader charge is not an oxidation state: in a salt it's usually smaller, and in an alloy it also counts how the atoms share the space.", "Our own script averages the atoms' charges, and gives any maximum of the density on a bond between two like atoms of a non-metal or metalloid to those atoms.", "The values leave out spin–orbit coupling.", "The remaining notes are on the crystal's structure and ground state.", "Without spin–orbit coupling, the gap in r²SCAN+rVV10 of a halide of Tl or Pb is typically about 10% too narrow.", "With spin–orbit coupling a gap in r²SCAN+rVV10 is usually too narrow, so it needn't be nearer the real one than the gap without."], "structure": {"cell": {"a": 13.225, "b": 9.968, "c": 10.745, "beta": 111.66}, "sites": [["Pb", "2a", 0, 0, 0], ["Pb", "2c", 0, 0, 0.5], ["Pb", "4i", 0.3174, 0, 0.3523], ["Pb", "4i", 0.3356, 0, 0.8352], ["Br", "4g", 0, 0.2999, 0], ["Br", "4i", 0.2402, 0, 0.0517], ["Br", "4i", 0.4576, 0, 0.6511], ["Br", "8j", 0.1792, 0.1978, 0.6449], ["Cl", "4i", 0.0813, 0, 0.2876]], "relaxed_in": "r²SCAN+rVV10", "starting_structure": "a calculated one from the Alexandria database"}, "values": {"mean_charges_e": {"Pb": 1.25, "Br": -0.61, "Cl": -0.69}, "mean_basin_volumes_Å3": {"Pb": 25.4, "Br": 41.4, "Cl": 35.2}}, "ground_state": {"method": "r²SCAN+rVV10", "program": "our DFT code", "energy_above_hull_meV_per_atom": 69, "magnetic_order": "none"}, "notes_on_the_results": {"notes": ["The basins leave out 3% of the cell, where the density is under 0.001 electrons per bohr³."]}, "run_times": {"this_property": ["Our DFT code, r²SCAN+rVV10 single point with Bader charges (18 atoms, 64 k-points): 21 s on 16 vCPUs (Intel Xeon)."]}}